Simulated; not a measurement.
{"formula": "HgCdS2", "space_group": "Pmn2_1", "property": "point defect", "of": {"defect": "S vacancy", "site": ["S", "2a", 0, 0.0846, 0.6222]}, "method": {"name": "DD-RSH-CAM supercell at one k-point, with the atoms held where r²SCAN+rVV10 left them after a search in PBEsol, and corrected for its size", "program": "VASP 6.6.1, with our DFT code for the band gap and the permittivities, and pydefect 0.10.1 for the correction", "known_error": "Seven anion vacancies' levels were 0.2 eV from measured ones on average."}, "notes": ["The remaining notes are on the crystal's structure and ground state.", "Without spin–orbit coupling, a narrow gap in r²SCAN+rVV10 of a compound of Sb, Te, Hg or Tl can be too wide as well as too narrow."], "caution": "Some of these results are doubtful; see the notes after them.", "values": {"host_band_gap_eV": 1.6, "stable_charges": [2, 0], "further_charges_may_be_stable": true, "transition_levels": [{"charges": "+2/0", "above_valence_band_eV": 1.14, "below_conduction_band_eV": 0.46}]}, "structure": {"cell": {"a": 4.162, "b": 7.18, "c": 6.78}, "sites": [["Hg", "2a", 0, 0.0849, 0], ["Cd", "2a", 0, 0.4174, 0.4981], ["S", "2a", 0, 0.0846, 0.6222], ["S", "2a", 0, 0.4207, 0.1242]], "relaxed_in": "r²SCAN+rVV10", "starting_structure": "a calculated one from the Alexandria database"}, "ground_state": {"method": "r²SCAN+rVV10", "program": "our DFT code", "energy_above_hull_meV_per_atom": 25, "magnetic_order": "none"}, "notes_on_the_results": {"notes": ["Charges from +2 to 0 were calculated, in a supercell of 48 atoms whose images lie 9.9 Å apart. There, at one mean-value k-point, away from Γ, VASP relaxed eight defect structures with PBEsol, and then, with r²SCAN+rVV10, the best at each charge that the defect held. A relaxation stops, often at its first step in the second functional, once it is predicted to gain under 4 meV more in the first or 8 meV in the second, and that gain is counted. One that runs out of steps may have up to 50 meV left. The size correction (after Kumagai and Oba) uses a static permittivity of 12.4 to 14.1 by axis. Of two sites it is on the one that is lowest at a charge of +2, by 0.49 eV in PBEsol. Its other charges were started only there, and on another site its levels may differ.", "VASP then ran DD-RSH-CAM on two of the defect's structures and on the perfect cell, with the atoms held. Those are the states that were stable in r²SCAN or might become so, and the hybrid hasn't tested any other charge. The valence-band top is the perfect cell's highest level, moved by r²SCAN's step from its k-point to the true top, and the gap of 1.6 eV is DD-RSH-CAM's by our DFT code. These values leave out spin–orbit coupling, which narrows the ground state's gap by 0.02 eV. DD-RSH-CAM's share of exact exchange falls from 100% at short range to 14% at long range, which is the inverse of the crystal's electronic permittivity, and is half way between at 0.4 Å.", "As the Fermi level rises through the gap, the defect's charge goes from +2 to 0. (+2/0) lies 1.14 eV above the valence-band top and 0.46 eV below the conduction-band bottom. It takes more than one electron at once (negative U), and there the charge +1 lies 0.43 eV higher by a hydrogen-like estimate. No negative state was found to be stable in the gap.", "Counting from the valence-band top, the study from r²SCAN+rVV10's energies, in HSE06's gap of 1.2 eV, has (+2/0) at 0.64 eV. That puts (+2/0) 0.60 eV below HSE06's conduction-band bottom.", "At a charge of +2, its nearest Cd (at first 2.53 Å away) moves about 0.6 Å outwards, and its 3 nearest Hg (at first 2.55 Å away) move about 0.6 Å outwards. At a charge of 0, its nearest Cd (at first 2.53 Å away) moves about 0.3 Å inwards, and its 3 nearest Hg (at first 2.55 Å away) move by up to 0.6 Å outwards and 0.8 Å inwards.", "No run was made at a negative charge, since the search stops where PBEsol shows no level of the defect's own for more electrons, so such a state isn't ruled out."]}, "run_times": {"this_property": ["Our DFT code, r²SCAN DFPT permittivity and Born charges with their ground state (8 atoms, 180 k-points, further k-points of its own for the field's response): 51 s on 16 vCPUs (AMD EPYC).", "Our DFT code, RPA@r²SCAN dielectric matrix at one q-point with its ground state (8 atoms, 2 k-points, 845 empty bands, 150 eV screening cutoff): 12 s on 16 vCPUs (AMD EPYC).", "Our DFT code, DD-RSH-CAM single point (8 atoms, 108 k-points): 2.1 min on 16 vCPUs (AMD EPYC).", "Our DFT code, r²SCAN single point, 2 runs (8 atoms): 9 s (54 k-points) and 19 s (180 k-points) on 4 vCPUs (AMD EPYC).", "Our DFT code, r²SCAN single point with band energies (8 atoms, 128 k-points, bands at 142 k-points): 17 s on 16 vCPUs (AMD EPYC).", "Our DFT code, r²SCAN single point with band energies, 2 runs (8 atoms, bands at 4 k-points): 15 s (108 k-points) and 17 s (128 k-points) on 4 vCPUs (AMD EPYC).", "Our DFT code, HSE06 single point (8 atoms, 108 k-points): 58 s on 16 vCPUs (AMD EPYC).", "Our DFT code, r²SCAN DFPT Γ-point phonons, permittivity and Born charges with their ground state (8 atoms, 180 k-points, further k-points of its own for the field's response): 65 s on 16 vCPUs (AMD EPYC).", "pydefect, finite-size charge corrections, 8 runs: 2 s each on 4 vCPUs, summing to 16 s.", "Its runs, timed or not, include those on the perfect crystal, and the semilocal search for the defect's structures."]}}